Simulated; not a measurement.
{"step": "H2* + Cl* → HCl* + H*", "covered_by": "Cl*, 10 in the cell, or 8.0 a nm²", "face": "tetragonal WSi₂(112)", "about": "Part of a network of reactions for the thermal atomic layer deposition of WSi2 on itself. The slab was cut from the crystal at rev-vdW-DF2's lattice (a = 3.226, c = 7.858 Å), and is 8.4 Å thick, with its lowest 57% of atoms held and Si outermost. In rev-vdW-DF2 it had the lowest surface energy of 19 endings of 9 low-index faces that aren't polar, each in its smallest cell, at chemical potentials midway between those of the film's equilibria with its two neighbouring solids. In rev-vdW-DF2's tests of this slab with Cl, CO and an adatom, a finer k-mesh than the energies' moved an energy of adsorption by up to 0.005 eV (0.3%), a wider cell (where the site was the same) by 0.04 eV (2.4%), and more held layers by 0.09 eV (5.5%), where the percentages are of those energies' mean size. Its outer atoms shift off their symmetric places, in patterns that lie within 0.02 eV a cell of one another. The film is taken to be this form of the crystal, though it may grow in another, or be amorphous.", "method": "Plane-wave PAW DFT in our DFT code. rev-vdW-DF2 made the structures and vibrations, from starts that learned potentials proposed, and r²SCAN+rVV10, optB88-vdW and RPBE are single points on those structures. optB88-vdW is close kin to rev-vdW-DF2, so their agreement shows little. RPBE has no dispersion, so it binds large fragments too weakly, to the slab and to each other. A star marks what is adsorbed. Energies are electronic, with no zero-point energy unless they say so. PET-MAD ran with D3 dispersion. The slab is W24Si60, with its lowest 48 atoms held, in a cell of 1.24 nm² by 25 Å, with a dipole correction. Its k-mesh is 2×2 shifted for structures and 3×3 for energies, which are extrapolated from a Gaussian smearing of 0.2 eV. Each energy had a search for lower electronic states. rev-vdW-DF2's also tested for a magnet, and the other methods have spin only where it found one. In a bond or a structure the slab's atoms are marked (s) and the layer's (l), and z is from the slab's highest atom under the layer alone. Atoms count as bonded within 1.22 times the sum of their covalent radii plus 0.1 Å, and hollows of different stacking aren't told apart. Wavenumbers are with the slab held still, so by the reduced mass the stretch of a bond to one of its atoms is too low, by up to about half where that atom is much the lighter. The layer is held still too, so the stretch of a heavy atom's bond to one of its light atoms can be several times too low. The layer's copies are spectators, and whatever the equation names is added to them. Every structure has that same count, which stay whole on the slab but are arranged anew, and its energy is taken against the layer alone, as its own search arranged it, which needn't be the lowest way. What is added can squeeze the spectators into the rest of a small cell, which can cost more than on a wide face at this coverage. Only a metal atom that is added, bare or in a complex, may bond to spectators, and not if one of its ligands is their like. Any other bond to one counts as another species, and so as another step. Whether such a layer would form, or last at a process's temperature, isn't tested here. Each reactant and product is at its lowest found, in a cell of its own with the whole layer. But H2* was sought by landing the free molecule, so a lower form may lie behind a barrier. A path may pass through such a form, and the values still count from the given one.", "the_layer_alone_in_rev-vdW-DF2": {"copies_by_their_bonds": {"Cl to 1 Si": 9, "Cl to 1 Si and 1 W": 1}, "it_rebuilds_the_face": "It moves atoms of the slab by up to about 1.8 Å."}, "search": "The learned potential PET-MAD began 18 scans and 40 guesses with the bonds half made, tried tops in 80 further arrangements of the spectators, and refined the lowest. DFT tried 2 of its lowest paths, and a lower one may exist. Moves between sites, of the spectators too, are taken to be faster than the step.", "known_errors": ["Against 15 barriers of small molecules on Ru, Rh, Ir and NiAl, derived from measurements (three are those of functionals that match molecular beams, one of them RPBE), the mean absolute error was 0.41 eV (46% of the mean size) in rev-vdW-DF2, 0.50 (55%) in r²SCAN+rVV10, 0.35 (39%) in optB88-vdW and 0.16 (18%) in RPBE. On average rev-vdW-DF2 put the 7 from the gas 0.56 eV (77%) too low, the 5 splittings on the surface 0.29 eV (31%) too low and the 3 recombinations 0.28 eV (22%) too high. In rev-vdW-DF2, 29 differences between them of over 0.2 eV (0.87 on average) were 58% off, and 86% had the right sign. So rev-vdW-DF2 missed our pass mark (0.2 eV and 25%, with differences under 50% off and 85% right in sign). RPBE met it. Trends between faces are barely tested. No measured case had a halogen, a precursor or a large ligand, or was on Mo or a silicide.", "That check is of clean faces. Among spectators only two values were checked, water's binding among O on Ru and CO's barrier to burning among O on Rh (with 0.44 of a layer, against the measured 0.5), and the mean absolute error was 0.18 eV (20% of the mean size) in rev-vdW-DF2, 0.33 (37%) in r²SCAN+rVV10, 0.18 (21%) in optB88-vdW and 0.27 (30%) in RPBE. These are too few for a pass.", "A lower arrangement may exist. A fragment that is no step's reactant has seldom had such a start.", "Of 161 random states and tops on covered faces, a search twice as long from another seed found one lower by over 0.1 eV for 29 (18%), by 1.12 eV at most, and only a higher one for 25. It found one for 1 of the 2 that had none.", "In 14 random cases with no spin in the narrower cells, VASP's r²SCAN+rVV10 gave the saddles' heights over their two ends within 0.008 eV of this program's on average (1.0% of their mean size), and 0.04 eV at worst."], "outcome": "The top is a saddle that was converged on DFT's forces, with a negative curvature along its mode. DFT relaxations from its two sides gave the structures before and after it. Those could stop at 0.05 eV/Å, so either may be a shelf and no true minimum. It's the highest point of a path of several stages, not all of which DFT followed.", "top_above_the_reactants_eV": {"covered": {"rev-vdW-DF2": 1.42, "r²SCAN+rVV10": 1.34, "optB88-vdW": 1.52, "RPBE": 1.78, "range": "0.44 eV, 29% of their mean size (0.18 eV without RPBE)"}, "clean": {"rev-vdW-DF2": 1.19, "r²SCAN+rVV10": 1.19, "optB88-vdW": 1.27, "RPBE": 1.32}}, "top_above_the_products_eV": {"covered": {"r²SCAN+rVV10": 0.82, "optB88-vdW": 0.88, "RPBE": 1.48}, "clean": {"rev-vdW-DF2": 0.43, "r²SCAN+rVV10": 0.44, "optB88-vdW": 0.47, "RPBE": 0.56}}, "reaction_energy_eV": {"covered": {"r²SCAN+rVV10": 0.52, "optB88-vdW": 0.64, "RPBE": 0.3, "signs": "agree"}, "clean": {"rev-vdW-DF2": 0.76, "r²SCAN+rVV10": 0.74, "RPBE": 0.77}}, "rise_of_the_top_from_the_clean_face_eV": {"rev-vdW-DF2": 1.09, "r²SCAN+rVV10": 1.11, "optB88-vdW": 1.14, "RPBE": 1.82, "range": "0.73 eV, 57% of their mean size (0.05 eV without RPBE)", "signs": "agree"}, "rates": {"about": "By transition-state theory, at kT/h over the highest in free energy of the top and the two sides, with no tunnelling, diffusion or count of equivalent paths. Where two fragments meet, a constant is per site, and is to be multiplied by both coverages. The adsorbate's atoms vibrate harmonically on a rigid slab, with imaginary modes and those under 50 cm⁻¹ raised to that, which understates the entropy of what is loosely bound. They leave out the layer's own vibrations and the entropy of its arrangements.", "°C": [200, 300, 400], "forward": {"rev-vdW-DF2_zero_point_change_to_the_top_eV": 0.04, "rev-vdW-DF2_prefactor_over_the_top_at_300_°C_per_s": "5.2e+09", "log10_rate_constant_per_s": {"rev-vdW-DF2": [-5.6, -3.1, -1.3], "r²SCAN+rVV10": [-4.8, -2.4, -0.8], "optB88-vdW": [-6.7, -4.0, -2.1], "RPBE": [-9.5, -6.3, -4.1], "range": [4.7, 3.9, 3.3], "range_without_RPBE": [1.9, 1.6, 1.3]}}, "backward": {"rev-vdW-DF2_zero_point_change_to_the_top_eV": -0.02, "rev-vdW-DF2_prefactor_over_the_top_at_300_°C_per_s": "1.2e+11", "log10_rate_constant_per_s": {"rev-vdW-DF2": [2.9, 4.3, 5.2], "r²SCAN+rVV10": [2.6, 4.0, 5.0], "optB88-vdW": [2.0, 3.5, 4.6], "RPBE": [-4.4, -1.7, 0.1], "range": [7.3, 6.0, 5.1], "range_without_RPBE": [0.9, 0.8, 0.6]}}}, "in_rev-vdW-DF2": {"apart": {"H2*": "it lies clear of the slab", "Cl*": "Cl to 1 Si", "HCl*": "it lies clear of the slab", "H*": "H to 1 Si"}, "along_the_path": {"before": {"eV_against_the_top_on_the_structures_mesh": -0.24, "parting_H1–H2_Å": 0.99, "forming_H1–Cl3_Å": 2.41, "bonded": "H to 1 W (×2); Cl to 1 Si"}, "top": {"eV_against_the_top_on_the_structures_mesh": 0.0, "parting_H1–H2_Å": 0.98, "forming_H1–Cl3_Å": 1.63, "bonded": "H to 1 W; Cl to 1 Si"}, "after": {"eV_against_the_top_on_the_structures_mesh": -0.92, "parting_H1–H2_Å": 3.55, "forming_H1–Cl3_Å": 1.3, "bonded": "H to 1 W"}}, "at_the_top": {"bonds_to_the_slab_Å": {"H2–W(s)": [1.78], "Cl3–Si(s)": [2.39]}, "own_bonds_Å": {"H1–H2": 0.98, "H1–Cl3": 1.63}, "bader_charge_e": -0.51, "bader_charges_e": {"H1": 0.25, "H2": -0.25, "Cl3": -0.51}, "work_function_eV": {"the_layer_alone": 5.82, "with_it": 5.63}, "wavenumbers_cm-1": "563i 143 189 253 522 674 913 1559 1740", "to_the_nearest_spectators_Å": ["H2–Cl(l) 2.68", "Cl3–Cl(l) 3.15", "Cl3–Cl(l) 3.21"], "structure_Å": "H1 0.00 0.00 -0.15; H2 -0.62 0.72 -0.39; Cl3 1.07 -0.86 0.73; W(s) -0.55 0.78 -2.17; Si(s) 1.89 -0.23 -1.43; Cl(l) -2.02 2.52 1.01; Cl(l) 2.22 -3.66 -0.13; Cl(l) 4.26 -0.91 1.11"}}, "notes_on_the_results": {"doubts": ["H2*, with the layer, moves an atom of the slab by about 1.73 Å, so it doesn't simply lie on the face as that was cut.", "Cl*, with the layer, moves an atom of the slab by about 1.74 Å, so it doesn't simply lie on the face as that was cut.", "HCl*, with the layer, moves an atom of the slab by about 1.71 Å, so it doesn't simply lie on the face as that was cut.", "H*, with the layer, moves an atom of the slab by about 1.74 Å, so it doesn't simply lie on the face as that was cut.", "The top, with the layer, moves an atom of the slab by about 1.43 Å, so it doesn't simply lie on the face as that was cut."]}, "run_times": ["a search for a fragment's layers with the learned potential PET-MAD (102 atoms): 2,910 s on 16 vCPUs (AMD EPYC).", "anneals by molecular dynamics, and relaxations with a learned potential, and not DFT (94 atoms): 142 s on one shared H100.", "relaxations with a learned potential, and not DFT (94 atoms): 2 s on one shared H100.", "rev-vdW-DF2 relaxation of a slab in our DFT code, 5 runs (94 atoms): 66 to 220 s each on 16 vCPUs (AMD EPYC).", "rev-vdW-DF2 single point on a slab in our DFT code, with a search for lower electronic states, 3 runs (94 to 97 atoms): 21 to 281 s each on 16 vCPUs (AMD EPYC).", "a search for a fragment's poses with the learned potential PET-MAD (86 atoms): 230 s on 16 vCPUs (AMD EPYC).", "a search for a step's saddles with the learned potential PET-MAD, 2 runs (87 to 97 atoms): 2,250 to 2,820 s each on 16 vCPUs (AMD EPYC, Intel Xeon).", "a search for a fragment's poses among spectators with the learned potential PET-MAD (96 atoms): 766 s on 16 vCPUs (Intel Xeon).", "rev-vdW-DF2 search for a saddle and its ends in our DFT code, with the learned potential PET-MAD choosing the steps (97 atoms): 972 s on 16 vCPUs (AMD EPYC).", "r²SCAN+rVV10 single point on a slab in our DFT code, with a search for lower electronic states, 2 runs (94 to 97 atoms): 138 to 152 s each on 16 vCPUs (AMD EPYC).", "optB88-vdW single point on a slab in our DFT code, with a search for lower electronic states, 2 runs (94 to 97 atoms): 48 to 53 s each on 16 vCPUs (AMD EPYC).", "RPBE single point on a slab in our DFT code, with a search for lower electronic states, 2 runs (94 to 97 atoms): 53 to 74 s each on 16 vCPUs (AMD EPYC, Intel Xeon).", "rev-vdW-DF2 force constants of an adsorbate by finite differences in our DFT code (97 atoms): 408 s on 16 vCPUs (Intel Xeon)."]}